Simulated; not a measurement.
{"step": "Zr(MeCp)* + H* → Zr* + MeCpH*", "abbreviations": {"MeCpH": "1-methylcyclopentadiene, C6H8", "MeCp": "methylcyclopentadienyl, C6H7"}, "face": "ZrSi₂(021)", "about": "Part of a network of reactions for the thermal atomic layer deposition of ZrSi2 on itself. The slab was cut from the crystal at rev-vdW-DF2's lattice (a = 3.698, b = 14.789, c = 3.674 Å), and is 8.9 Å thick, with its lowest 56% of atoms held and Si outermost. In rev-vdW-DF2 it had the lowest surface energy, by only 2.8%, of 36 endings of 9 low-index faces that aren't polar, each in its smallest cell, at chemical potentials midway between those of the film's equilibria with its two neighbouring solids. In rev-vdW-DF2's tests of this slab with Cl, CO and an adatom, a finer k-mesh than the energies' moved an energy of adsorption by up to 0.02 eV (1.3%), a wider cell (where the site was the same) by 0.03 eV (2.3%), and more held layers by 0.10 eV (7.1%), where the percentages are of those energies' mean size. By rev-vdW-DF2's static energies this ending would take up more Si even at the film's Si-poor limit, so a lone fragment here binds to a face that would probably be partly covered.", "method": "Plane-wave PAW DFT in our DFT code. rev-vdW-DF2 made the structures and vibrations, from starts that learned potentials proposed, and r²SCAN+rVV10, optB88-vdW and RPBE are single points on those structures. optB88-vdW is close kin to rev-vdW-DF2, so their agreement shows little, and RPBE has no dispersion, so it binds large fragments too weakly. A star marks what is adsorbed. Each fragment is alone in its cell on a clean face, where a film that grows is crowded and rough. Energies are electronic, with no zero-point energy unless they say so. The slab is Zr18Si36, with its lowest 30 atoms held, in a cell of 0.92 nm² by 27.5 Å, with a dipole correction. Its k-mesh is 2×2 shifted for structures and 3×3 for energies, which are extrapolated from a Gaussian smearing of 0.2 eV. Each energy had a search for lower electronic states. rev-vdW-DF2's also tested for a magnet, and the other methods have spin only where it found one. Wavenumbers are with the slab held still, so by the reduced mass the stretch of a bond to one of its atoms is too low, by up to about half where that atom is much the lighter. Reactants and products are each at their lowest found, and apart, from runs that aren't among those timed here. Atoms count as bonded within 1.22 times the sum of their covalent radii plus 0.1 Å, and hollows of different stacking aren't told apart.", "search": "The learned potential PET-MAD began 64 scans, and refined the lowest. Another learned potential climbed from 32 copies of the lowest tops. DFT tried 2 of the lowest paths, and a lower one may exist. Moves between sites and conformers are taken to be faster than the step. One calculator jumped between all these structures, which is the likely cause of any warning on its trajectory's energy.", "known_errors": ["Against 15 barriers of small molecules on Ru, Rh, Ir and NiAl, derived from measurements (three are those of functionals that match molecular beams, one of them RPBE), the mean absolute error was 0.41 eV (46% of the mean size) in rev-vdW-DF2, 0.50 (55%) in r²SCAN+rVV10, 0.35 (39%) in optB88-vdW and 0.16 (18%) in RPBE. On average rev-vdW-DF2 put the 7 from the gas 0.56 eV (77%) too low, the 5 splittings on the surface 0.29 eV (31%) too low and the 3 recombinations 0.28 eV (22%) too high. In rev-vdW-DF2, 29 differences between them of over 0.2 eV (0.87 on average) were 58% off, and 86% had the right sign. So rev-vdW-DF2 missed our pass mark (0.2 eV and 25%, with differences under 50% off and 85% right in sign). RPBE met it. Trends between faces are barely tested. No measured case had a halogen, a precursor or a large ligand, or was on Mo or a silicide.", "In all 26 whole reactions that were checked against tabulated enthalpies (of metal halides, carbonyls and RuO₄), all four methods put the way from the gaseous precursor to the film too far uphill, by a mean 1.6 to 1.9 eV a molecule (47% to 57% of the mean size). Their spread doesn't show this error, and how it's shared among the steps is unknown.", "A random 162 steps were searched again on PET-MAD alone, about three times as hard and from another seed. In rev-vdW-DF2 its top was over 0.1 eV lower (about 14% of a typical barrier) in 24, and that much higher in 11. Only 10 of the lower ones were converged saddles that lead to the products, and those were at most 0.5 eV lower.", "As a test of the program alone, VASP made r²SCAN+rVV10 single points on the same structures for 1099 steps of smaller fragments without spin. Its barriers differed from our DFT code's by a mean 0.004 eV (0.6% of their mean size), and by at most 0.03."], "outcome": "On the lowest proposed path DFT couldn't converge this step's saddle, so the barrier is only an estimate, which may be too high or too low. The top is no stationary point: DFT relaxed it with its reacting coordinates held where PET-MAD's path was highest, and with springs on any other bond within the adsorbate that was about to part. Its distances from the slab were held too, as a first relaxation slid away from that point or was otherwise unsound. ", "reaction_energy_eV": {"rev-vdW-DF2": 1.96, "r²SCAN+rVV10": 2.02, "optB88-vdW": 2.03, "RPBE": 2.39, "range": "0.43 eV, 20% of their mean size (0.07 eV without RPBE)", "signs": "agree"}, "in_rev-vdW-DF2": {"apart": {"Zr(MeCp)*": "Zr to 4 Si and 2 Zr", "H*": "H to 1 Si and 1 Zr", "Zr*": "Zr to 4 Si and 3 Zr", "MeCpH*": "C to 1 Si (×2)"}, "at_the_top": {"bonds_to_the_slab_Å": {"Zr1–Si(s)": [2.54, 2.55, 2.64, 3.11], "Zr1–Zr(s)": [2.98, 2.99, 3.62]}, "own_bonds_Å": {"C2–C6": 1.49, "C6–C7": 1.51, "C7–C9": 1.51, "C9–C11": 1.36, "C6–C13": 1.36, "C11–C13": 1.46}, "bader_charge_e": 0.98, "bader_charges_e": {"Zr1": 1.03, "C2": 0.02, "C6": -0.02, "C7": 0.02, "C9": -0.08, "C11": -0.07, "C13": -0.06}, "work_function_eV": {"clean": 4.95, "with_it": 4.14}, "d_band_centre_of_the_bonded_atoms_when_clean_eV": 1.3, "largest_move_of_a_slab_atom_Å": 0.23, "wavenumbers_cm-1": "136i 52i 12 27 33 61 120 131 176 179 194 259 318 499 607 660 794 803 851 862 914 922 959 994 1007 1061 1084 1143 1218 1271 1316 1347 1363 1416 1425 1503 1594 2881 2927 2941 3003 3088 3107 3133 3239", "structure_Å": "Zr1 0.00 0.00 0.54; C2 -2.92 -4.19 3.12; H3 -3.95 -3.81 3.15; H4 -2.71 -4.53 2.09; H5 -2.87 -5.10 3.75; C6 -1.94 -3.17 3.57; C7 -0.45 -3.39 3.64; H8 -0.21 -4.25 4.30; C9 0.09 -2.10 4.20; H10 1.14 -1.92 4.43; C11 -0.96 -1.27 4.43; H12 -0.90 -0.28 4.87; C13 -2.20 -1.91 4.01; H14 -3.19 -1.46 4.08; H15 -0.04 -3.64 2.69; Si(s) 0.36 -0.26 -2.07; Zr(s) 2.63 -1.81 -1.17; Zr(s) -2.33 -0.82 -1.14; Zr(s) -0.14 2.43 -1.19; Si(s) -0.06 -2.37 -0.41; Si(s) 2.20 0.94 -0.32; Si(s) -2.55 1.71 0.07"}}, "notes": ["Another path has a saddle in rev-vdW-DF2, at +0.99 eV from this top."], "run_times": ["a search for a fragment's poses with the learned potential PET-MAD (68 atoms): 355 s on 16 vCPUs (Intel Xeon).", "a search for a step's saddles with the learned potential PET-MAD (69 atoms): 4,289 s on 16 vCPUs (Intel Xeon).", "rev-vdW-DF2 search for a saddle and its ends in our DFT code, with the learned potential PET-MAD choosing the steps, 2 runs (69 atoms): 234 to 660 s each on 16 vCPUs (AMD EPYC, Intel Xeon).", "rev-vdW-DF2 relaxation of a slab in our DFT code (54 atoms): 18 s on 16 vCPUs (AMD EPYC).", "rev-vdW-DF2 single point on a slab in our DFT code, with a search for lower electronic states, 3 runs (54 to 69 atoms): 10 to 330 s each on 16 vCPUs (AMD EPYC, Intel Xeon).", "r²SCAN+rVV10 single point on a slab in our DFT code, with a search for lower electronic states, 2 runs (54 to 69 atoms): 227 to 240 s each on 16 vCPUs (Intel Xeon).", "optB88-vdW single point on a slab in our DFT code, with a search for lower electronic states, 2 runs (54 to 69 atoms): 42 to 75 s each on 16 vCPUs (Intel Xeon).", "RPBE single point on a slab in our DFT code, with a search for lower electronic states, 2 runs (54 to 69 atoms): 26 to 42 s each on 16 vCPUs (Intel Xeon).", "searches for saddles and their ends with a learned potential, and not DFT (69 atoms): 41 s on one shared H100.", "rev-vdW-DF2 relaxation of a held top in our DFT code, with the learned potential PET-MAD choosing the steps (69 atoms): 45 s on 16 vCPUs (Intel Xeon).", "rev-vdW-DF2 force constants of an adsorbate by finite differences in our DFT code, 3 runs (69 atoms): 255 to 471 s each on 16 vCPUs (AMD EPYC, Intel Xeon)."]}